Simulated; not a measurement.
{"material": "amorphous As₃₂Ge₃₂Se₃₆", "nominal_atomic_percent": {"As": 32.0, "Ge": 32.0, "Se": 36.0}, "how_its_cells_were_made": "A learned potential (a NEP) cooled 6 melts of about 100 atoms (starting temperature 1200 K) at 0.7 K/ps, under 0.3 GPa, and another, PET-MAD, annealed them. VASP, in r²SCAN+rVV10 without spin, then relaxed each glass's atoms and volume at 0 K. The melts were cooled under a load, which was chosen to bring six trial glasses near their measured densities. So fast a quench leaves more disorder than a real glass has, and the composition may really crystallise or unmix.", "cell": "Number 6 of 6. One cell's values scatter about the glass's.", "atoms_in_the_cell": {"As": 32, "Ge": 32, "Se": 36}, "structure": {"method": "A learned potential's quench, last relaxed in r²SCAN+rVV10 by our DFT code.", "cubic_cell_side_angstrom": 14.036, "positions_angstrom": {"As": [[3.09, 12.92, 3.24], [13.2, 5.17, 4.06], [11.09, 9.35, 8.83], [6.14, 7.33, 1.52], [12.56, 1.55, 4.78], [1.82, 8.18, 5.52], [3.33, 7.97, 12.76], [6.42, 6.63, 10.86], [4.98, 6.7, 8.78], [5.35, 1.69, 3.37], [1.17, 7.03, 10.37], [12.86, 13.18, 12.26], [13.86, 9.71, 13.16], [9.32, 5.88, 3.34], [5.33, 13.92, 5.07], [13.23, 2.97, 2.87], [2.25, 11.49, 10.25], [11.46, 11.95, 13.87], [3.84, 5.59, 13.0], [13.11, 10.71, 1.2], [3.37, 0.99, 2.03], [4.26, 12.37, 11.29], [13.42, 3.94, 7.75], [11.81, 4.24, 5.9], [13.22, 10.44, 9.19], [13.45, 8.91, 5.52], [8.68, 6.99, 9.89], [2.47, 9.36, 7.61], [3.19, 8.21, 9.63], [12.27, 7.7, 7.35], [9.24, 8.27, 4.07], [1.7, 12.14, 6.64]], "Ge": [[10.48, 6.25, 6.33], [1.7, 2.56, 3.08], [13.55, 11.02, 6.8], [7.78, 13.6, 5.43], [7.96, 3.73, 11.94], [9.64, 5.65, 11.72], [6.91, 5.68, 5.21], [2.51, 5.03, 10.96], [4.71, 2.3, 5.73], [1.62, 2.79, 11.51], [0.13, 6.21, 8.26], [12.25, 12.54, 10.01], [10.18, 1.15, 4.15], [1.54, 13.35, 8.77], [4.37, 0.55, 10.39], [0.82, 11.77, 12.27], [9.34, 0.98, 0.71], [5.64, 8.85, 5.51], [9.13, 5.23, 8.23], [1.56, 8.47, 0.32], [8.21, 6.11, 1.01], [7.28, 11.8, 0.12], [1.33, 11.82, 1.72], [7.4, 9.1, 2.61], [7.17, 0.61, 12.12], [2.01, 4.94, 0.49], [10.16, 11.36, 7.51], [5.46, 8.74, 13.66], [12.08, 3.67, 9.79], [6.37, 11.89, 9.84], [1.52, 13.79, 4.88], [13.25, 1.85, 11.16]], "Se": [[9.83, 3.11, 9.21], [4.06, 4.55, 9.21], [0.79, 3.04, 13.78], [9.72, 7.17, 13.57], [2.11, 2.06, 5.47], [3.0, 1.14, 8.55], [2.37, 9.66, 2.19], [5.09, 10.98, 0.39], [9.31, 13.02, 3.69], [11.41, 13.95, 1.17], [11.59, 6.26, 2.57], [7.89, 11.57, 6.81], [5.87, 10.47, 3.81], [7.86, 7.98, 6.08], [13.4, 0.42, 8.95], [3.87, 2.02, 12.17], [8.02, 12.21, 11.93], [7.02, 4.49, 7.37], [2.91, 4.6, 2.68], [4.72, 10.15, 7.28], [6.63, 0.48, 9.52], [2.09, 13.0, 13.83], [10.04, 12.89, 9.34], [11.99, 5.63, 11.16], [9.4, 2.64, 2.4], [11.68, 12.14, 5.86], [8.83, 10.38, 1.18], [7.23, 4.11, 0.21], [13.58, 13.7, 3.58], [9.53, 1.65, 12.42], [6.64, 8.95, 11.59], [7.16, 13.99, 1.07], [0.26, 6.53, 0.64], [8.93, 1.53, 6.15], [1.57, 6.0, 6.39], [4.63, 6.81, 5.02]]}}, "density": {"method": "The volume that VASP's r²SCAN+rVV10 gave after the learned potential's quench.", "known_error": "It was about 4% under the measured density in 32 chalcogenide glasses and films.", "g_per_cm3": 4.54}, "thermal_conductivity": {"method": "Calculated by the harmonic theory of Allen and Feldman, in r²SCAN+rVV10 without spin, by our plane-wave PAW DFT code. That relaxed the cell's atoms again at its volume, to 0.003 eV/Å, and found its force constants by perturbation theory, at 300 eV and Γ. They were interpolated to 4×4×4 wavevectors, with the long-ranged forces of the Born charges. A mode's diffusivity sums its couplings to the others by the heat flux, and we gave that sum's delta function a Gaussian's standard deviation of 0.46 meV, which is four spacings of the lower half of the modes. The modes have Bose–Einstein statistics, and the structure is frozen at every temperature. Anharmonicity, the long free paths of sound waves, any electrons' heat and a film's interfaces are left out.", "known_error": "It usually reads low, and it failed its check on changes. For about 35 chalcogenide glasses and films at room temperature, it gave a median of about 0.75 of the measured value, and 0.6 to 1.15 for eight in ten. Most bulk selenides read about 0.7, as did Ge₂Sb₂Te₅, the best-measured film, while one laboratory's films and two Te-rich glasses mostly read high. It followed the changes among bulk Ge–Ga–Se glasses, but among like tellurides it did worse than assuming none. Other temperatures are unchecked, and many such glasses soften or crystallise below 600 K.", "at_300_k_w_per_m_k": 0.179, "along_x_y_and_z_at_300_k_w_per_m_k": [0.189, 0.164, 0.185], "by_temperature_w_per_m_k": {"100 K": 0.159, "150 K": 0.17, "200 K": 0.175, "250 K": 0.178, "300 K": 0.179, "400 K": 0.181, "500 K": 0.182, "600 K": 0.182}}, "dielectric_response": {"method": "Perturbation theory in r²SCAN+rVV10 by our DFT code, on one shifted k-point, with the ions' part from the harmonic modes at Γ. One soft mode can dominate that part in a cell.", "known_error": "These weren't checked against measurements, and defect levels in a quenched cell's gap can inflate them. In 99 chalcogenide cells the electronic constant was a median 6% above that of a method in VASP, and the static one 9%.", "electronic_dielectric_constant": 9.96, "static_dielectric_constant": 13.1, "mean_born_charges_e": {"As": -0.15, "Ge": 1.92, "Se": -1.58}}, "run_times": ["r²SCAN+rVV10 relaxation, perturbation theory with a field and Allen–Feldman sums in our DFT code (100 atoms): 948 s on 16 vCPUs (AMD EPYC)."]}